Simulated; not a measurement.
{"material": "amorphous SiO₂/largely crystalline HfO₂ with an oxide layer of Tm", "family": "dipole layers between amorphous silica and largely crystalline hafnia", "design": {"dopant": "Tm", "codopant": null, "share": 50}, "added_cations_1e14_per_cm2": {"Tm": 7.26}, "method": "Learned potentials made this structure. NEP89 quenched the two films, and PET-MAD relaxed them, and then, with every mass set to 25 u, melted the middle of the stack at 5000 K, held it at 3200 K for 4.5 ps, cooled it to 1400 K in 9 ps and then to 100 K, and relaxed it. r²SCAN in our DFT code at 500 eV (PAW, Γ point, dipole correction) then relaxed it for up to 12 steps, towards 0.12 eV/Å. Atoms tagged 0 stayed where the potentials put them, and those tagged 2 moved as one body. The undoped stacks' and crystalline oxides' values were calculated beforehand in our DFT code, with the same PAW files. A threshold shift is the vacuum step of a blank, which is the same stack with a layer of HfO₂, less this stack's. The learned potential is poor for open 4f shells, so it melted Lu in place of Tm, and only the DFT relaxation tells the two apart. There Tm is trivalent, with its 4f electrons held in the core, so their levels are left out of the gap.", "check_against_measurements": "This method missed its check: for six elements, differences between mean shifts were 0.32 V off, where 0.25 was allowed and predicting no change gives 0.44. That supports a large change's direction, and not its size. The other quantities are unchecked. No measured shift was compared for Tm.", "limits": "There is no silicon channel, gate metal or fixed charge, and the layer was put at the interface by hand. The potentials have no explicit long-range electrostatics. PET-MAD's energies favour large dipoles more than r²SCAN's do, so it probably exaggerates differences between layers. The slab's free faces can set its gap. The melt's height is fixed by an assumed volume for each oxide, which the added thickness mostly repeats.", "note": "This is one small glass. Its step scatters from glass to glass by 0.6 to 1.2 V, depending on the layer, so only the mean of many is a prediction. A state's shares are as our DFT code divides it among the atoms, and another division would give other shares.", "caution": "Some of these results are doubtful; see the notes after them.", "zero_of_the_shifts": "The blank only adds HfO₂ to HfO₂, which should shift nothing, yet its vacuum step lies 0.26 ± 0.05 V from that of the stack with no layer, for an unknown cause. So the zero of these shifts is unsure by about that much, and those from the blank were mostly more negative than the measured ones.", "threshold_shift_of_all_cells_V": {"mean": -0.266, "standard_error": 0.083, "cells": 126, "mean_from_the_stack_with_no_layer": -0.01}, "r2SCAN": {"vacuum_step_hafnia_less_silica_eV": -1.473, "slab_gap_eV": 4.426, "highest_filled_state_shares": {"Si": 0.0, "O": 0.92, "Hf": 0.0, "Tm": 0.08}, "lowest_empty_state_shares": {"Si": 0.0, "O": 0.41, "Hf": 0.58, "Tm": 0.0}, "threshold_shift_V": -0.127, "largest_force_left_eV_per_angstrom": 0.595, "dopants": {"Tm": {"effective_coordination_number": 5.22, "oxygen_bond_angstrom": 2.214, "share_of_its_oxygens_on_Si": 0.39, "share_of_its_oxygens_on_Hf": 0.61}}, "Si_O_Si_bridges": 43, "oxygens_on_one_Si": 10, "O_O_bonds": 0}, "structure_from_the_learned_potentials": {"cell_angstrom": [10.5, 10.5, 29.0], "elements": "Si Si Si Si O Si O O O O O O O O Si O Si O O O O Si Si O Si O Si Si O Si O Si O O Si O O Si Si O Si O O O Si O Si O O O O O O O O Si O O O Si O O O O O O Si O O O Si O O O O Hf Hf Hf O O Hf O Hf O Hf O O Hf O O Hf Hf O O Hf Hf O O Hf Hf O O O O Hf O O Hf O Hf O O Hf O O O O O O O Hf O O O O Hf Hf O O O O O Hf Hf O O O O O O O O Hf Hf O O Tm Tm O Tm O Tm O O O Tm O O Tm O Tm Tm O O", "tags": "10110101010010101001100110010000001010010001110011011111001011010101111012222222211112211112212111111122111221212121221211121121221112221212222211111111111111111111", "positions_angstrom": [[6.197, 8.066, 12.741], [0.029, 0.477, 6.206], [1.109, 5.115, 11.797], [2.862, 1.446, 9.99], [0.359, 4.674, 5.567], [7.478, 2.744, 10.94], [9.82, 3.483, 7.589], [9.163, 9.852, 12.549], [0.684, 6.24, 7.777], [6.74, 9.241, 11.733], [0.181, 1.954, 5.555], [3.672, 9.9, 7.858], [0.056, 7.376, 10.082], [10.15, 7.222, 5.578], [4.815, 3.681, 9.507], [7.643, 7.976, 5.656], [10.429, 6.021, 9.194], [6.54, 6.491, 7.454], [8.519, 3.264, 5.286], [3.945, 0.146, 10.144], [0.996, 8.876, 12.026], [5.299, 6.483, 8.466], [2.772, 0.63, 7.257], [3.968, 3.69, 16.409], [8.034, 10.179, 11.41], [7.267, 3.893, 7.508], [9.726, 9.904, 8.727], [9.104, 4.159, 13.043], [4.418, 3.445, 7.958], [9.18, 8.419, 6.083], [9.658, 9.838, 5.407], [4.358, 3.107, 6.387], [4.987, 6.878, 5.375], [2.139, 1.494, 8.485], [3.534, 6.602, 13.04], [1.559, 10.446, 6.415], [4.681, 7.54, 12.342], [0.732, 6.16, 6.147], [6.57, 6.749, 5.866], [5.069, 8.021, 9.139], [3.713, 6.039, 6.038], [9.44, 8.628, 7.702], [3.912, 6.239, 7.642], [6.056, 2.934, 10.225], [3.893, 9.194, 9.312], [2.186, 6.342, 12.127], [8.556, 4.02, 8.463], [9.779, 0.637, 7.651], [7.187, 6.777, 12.729], [6.06, 3.089, 17.983], [2.232, 6.563, 5.645], [1.721, 1.244, 11.05], [5.248, 5.282, 9.593], [10.191, 8.028, 14.287], [8.559, 3.104, 9.79], [0.025, 9.279, 13.286], [7.074, 5.351, 5.215], [8.817, 5.601, 8.786], [7.677, 3.858, 12.142], [9.993, 3.36, 5.978], [0.787, 4.984, 10.172], [1.732, 3.9, 12.657], [3.708, 4.437, 5.69], [0.62, 9.781, 9.494], [3.584, 1.677, 6.298], [6.098, 2.712, 14.631], [7.146, 3.866, 5.884], [3.576, 2.924, 10.246], [2.649, 8.34, 9.96], [8.569, 9.972, 9.877], [1.121, 8.565, 10.443], [5.812, 2.971, 5.654], [0.792, 2.859, 19.392], [0.638, 6.69, 23.732], [7.642, 6.689, 23.725], [4.141, 0.07, 22.254], [5.89, 2.735, 23.355], [7.641, 0.072, 22.256], [5.89, 4.206, 21.962], [9.393, 6.734, 21.769], [9.39, 2.735, 23.361], [4.178, 0.365, 20.086], [1.944, 0.736, 15.866], [7.736, 5.581, 20.093], [0.362, 9.679, 18.335], [5.892, 6.733, 21.769], [9.391, 4.206, 21.97], [4.305, 4.385, 18.245], [2.581, 1.938, 14.379], [0.994, 9.433, 16.472], [7.582, 9.551, 18.52], [7.641, 5.32, 22.252], [7.637, 3.883, 23.782], [0.591, 5.69, 20.166], [0.641, 5.322, 22.257], [7.684, 4.346, 18.484], [0.887, 8.05, 19.373], [3.193, 7.687, 17.215], [0.554, 4.15, 17.612], [2.341, 1.607, 19.725], [0.547, 0.363, 20.132], [7.654, 2.887, 19.932], [2.387, 1.486, 21.772], [2.39, 9.458, 21.971], [9.429, 1.846, 19.597], [6.007, 0.468, 18.009], [6.291, 8.541, 14.324], [0.639, 0.073, 22.257], [5.892, 1.483, 21.772], [5.807, 7.039, 19.654], [2.387, 6.737, 21.774], [1.272, 2.569, 16.578], [4.141, 5.321, 22.253], [8.466, 4.876, 14.344], [4.142, 6.687, 23.727], [9.231, 8.385, 18.057], [9.39, 9.457, 21.966], [4.141, 3.88, 23.78], [5.933, 5.638, 18.18], [5.891, 9.455, 21.965], [5.903, 1.696, 19.627], [7.543, 0.331, 20.12], [6.401, 6.082, 15.465], [0.64, 1.44, 23.732], [9.23, 3.123, 17.942], [9.451, 6.89, 19.582], [2.39, 2.734, 23.357], [5.981, 8.38, 17.804], [7.639, 9.131, 23.782], [0.637, 9.132, 23.783], [7.559, 8.103, 19.911], [2.349, 5.093, 18.31], [2.413, 6.689, 19.626], [2.389, 7.985, 23.359], [4.141, 9.13, 23.781], [0.641, 3.883, 23.785], [9.232, 0.413, 18.178], [7.641, 1.44, 23.731], [9.373, 5.602, 18.019], [4.14, 1.438, 23.726], [2.391, 4.207, 21.968], [9.39, 1.486, 21.775], [5.891, 7.983, 23.355], [9.39, 7.984, 23.355], [4.195, 5.534, 20.109], [4.124, 5.168, 13.577], [1.54, 7.428, 15.791], [6.245, 4.579, 13.905], [3.17, 7.376, 14.456], [4.08, 9.596, 18.185], [1.098, 5.293, 15.934], [5.246, 1.917, 16.218], [3.847, 0.199, 16.175], [4.052, 8.038, 19.741], [2.176, 0.363, 18.16], [8.188, 6.972, 14.534], [10.083, 5.313, 12.397], [9.777, 2.748, 13.213], [5.059, 7.587, 15.859], [7.635, 1.251, 11.508], [2.54, 4.001, 14.805], [1.085, 1.816, 12.845], [3.988, 2.784, 19.418], [0.798, 10.491, 14.086]]}, "structure_after_r2SCAN": {"cell_angstrom": [10.5, 10.5, 29.0], "elements": "Si Si Si Si O Si O O O O O O O O Si O Si O O O O Si Si O Si O Si Si O Si O Si O O Si O O Si Si O Si O O O Si O Si O O O O O O O O Si O O O Si O O O O O O Si O O O Si O O O O Hf Hf Hf O O Hf O Hf O Hf O O Hf O O Hf Hf O O Hf Hf O O Hf Hf O O O O Hf O O Hf O Hf O O Hf O O O O O O O Hf O O O O Hf Hf O O O O O Hf Hf O O O O O O O O Hf Hf O O Tm Tm O Tm O Tm O O O Tm O O Tm O Tm Tm O O", "tags": "10110101010010101001100110010000001010010001110011011111001011010101111012222222211112211112212111111122111221212121221211121121221112221212222211111111111111111111", "positions_angstrom": [[6.193, 8.021, 12.934], [0.029, 0.477, 6.206], [1.046, 5.253, 11.713], [2.949, 1.414, 9.948], [0.359, 4.674, 5.567], [7.419, 2.746, 10.887], [9.82, 3.483, 7.589], [9.186, 10.207, 12.322], [0.684, 6.24, 7.777], [6.822, 9.129, 11.882], [0.181, 1.954, 5.555], [3.672, 9.9, 7.858], [0.07, 7.414, 10.062], [10.15, 7.222, 5.578], [4.764, 3.722, 9.497], [7.643, 7.976, 5.656], [10.394, 6.072, 9.162], [6.54, 6.491, 7.454], [8.519, 3.264, 5.286], [4.107, 0.186, 10.079], [0.938, 8.906, 12.009], [5.299, 6.483, 8.466], [2.772, 0.63, 7.257], [3.196, 4.458, 16.035], [7.922, 10.2, 11.313], [7.267, 3.893, 7.508], [9.726, 9.904, 8.727], [9.06, 4.172, 13.018], [4.418, 3.445, 7.958], [9.18, 8.419, 6.083], [9.658, 9.838, 5.407], [4.358, 3.107, 6.387], [4.987, 6.878, 5.375], [2.139, 1.494, 8.485], [3.444, 6.768, 13.042], [1.559, 10.446, 6.415], [4.617, 7.757, 12.45], [0.732, 6.16, 6.147], [6.57, 6.749, 5.866], [5.089, 8.025, 9.132], [3.713, 6.039, 6.038], [9.44, 8.628, 7.702], [3.912, 6.239, 7.642], [6.031, 3.012, 10.165], [3.944, 9.213, 9.308], [2.1, 6.486, 12.101], [8.556, 4.02, 8.463], [9.779, 0.637, 7.651], [7.074, 6.658, 13.027], [5.036, 3.653, 17.604], [2.232, 6.563, 5.645], [1.861, 1.046, 11.013], [5.193, 5.316, 9.613], [9.868, 8.28, 14.091], [8.553, 3.098, 9.79], [-0.129, 9.466, 13.106], [7.074, 5.351, 5.215], [8.817, 5.601, 8.786], [7.657, 3.814, 12.129], [9.993, 3.36, 5.978], [0.722, 5.022, 10.13], [1.739, 4.029, 12.467], [3.708, 4.437, 5.69], [0.607, 9.81, 9.495], [3.584, 1.677, 6.298], [5.616, 2.777, 14.526], [7.146, 3.866, 5.884], [3.552, 2.93, 10.249], [2.679, 8.418, 9.992], [8.479, 9.956, 9.795], [1.136, 8.607, 10.436], [5.812, 2.971, 5.654], [-0.214, 3.396, 19.004], [-0.345, 7.25, 23.33], [6.658, 7.25, 23.323], [3.158, 0.631, 21.852], [4.907, 3.296, 22.953], [6.657, 0.633, 21.854], [4.907, 4.766, 21.56], [8.409, 7.295, 21.367], [8.406, 3.295, 22.96], [3.176, 0.91, 19.72], [1.164, 1.12, 15.719], [6.765, 6.141, 19.502], [-0.62, 10.18, 18.018], [4.908, 7.294, 21.367], [8.408, 4.766, 21.569], [3.301, 4.908, 17.959], [2.293, 2.372, 14.492], [0.158, 9.826, 16.244], [6.632, 10.12, 18.151], [6.658, 5.881, 21.85], [6.653, 4.443, 23.38], [-0.431, 6.196, 19.716], [-0.342, 5.883, 21.856], [6.695, 4.969, 17.761], [-0.136, 8.6, 19.113], [2.152, 8.058, 17.346], [-0.406, 4.71, 17.294], [1.347, 2.166, 19.362], [-0.418, 0.913, 19.751], [6.666, 3.465, 19.435], [1.404, 2.047, 21.37], [1.406, 10.019, 21.569], [8.396, 2.426, 19.191], [5.026, 0.997, 17.664], [6.211, 8.401, 14.545], [-0.345, 0.633, 21.856], [4.909, 2.043, 21.37], [4.871, 7.616, 19.324], [1.403, 7.297, 21.372], [0.481, 3.206, 16.207], [3.157, 5.882, 21.851], [8.38, 4.751, 14.359], [3.159, 7.248, 23.326], [8.249, 8.919, 17.672], [8.406, 10.018, 21.564], [3.158, 4.441, 23.378], [4.795, 6.295, 17.742], [4.908, 10.015, 21.563], [4.961, 2.284, 19.234], [6.602, 0.918, 19.731], [6.396, 5.791, 15.794], [-0.343, 2.001, 23.331], [8.27, 3.72, 17.514], [8.482, 7.411, 19.166], [1.407, 3.295, 22.956], [5.058, 8.857, 17.488], [6.656, 9.692, 23.38], [-0.346, 9.693, 23.381], [6.612, 8.715, 19.584], [1.374, 5.54, 17.997], [1.484, 7.284, 19.193], [1.406, 8.546, 22.957], [3.158, 9.69, 23.38], [-0.343, 4.443, 23.383], [8.276, 0.964, 17.788], [6.657, 2.0, 23.329], [8.49, 6.258, 17.4], [3.156, 1.999, 23.325], [1.407, 4.768, 21.567], [8.406, 2.046, 21.373], [4.908, 8.544, 22.953], [8.406, 8.544, 22.953], [3.23, 6.085, 19.737], [4.13, 5.408, 13.536], [1.072, 7.923, 15.522], [6.133, 4.611, 13.84], [2.922, 7.447, 14.478], [3.179, 10.068, 17.941], [0.149, 5.96, 15.632], [4.191, 2.371, 15.814], [2.956, 0.406, 15.951], [3.181, 8.61, 19.578], [1.221, 0.91, 17.813], [8.261, 6.793, 14.941], [10.046, 5.372, 12.426], [9.867, 2.825, 13.187], [4.799, 7.398, 15.84], [7.375, 1.224, 11.38], [1.62, 4.432, 14.714], [1.202, 1.963, 12.648], [3.01, 3.302, 19.09], [0.684, 10.669, 13.885]]}, "notes_on_the_results": {"known_limit": "Where our DFT code holds a lanthanide's 4f shell in the core, it uses pslibrary's PAW files with an added f projector. That projector was set by agreement with VASP, so a repeat in VASP isn't wholly independent. "}, "run_times": ["melt and quench of 2 cells with the learned potential PET-MAD, 64 runs (164 atoms): 2,026 to 4,630 s each on 4 vCPUs (AMD EPYC, Intel Xeon).", "r²SCAN relaxation in our DFT code, 127 runs (164 atoms): 117 to 1,345 s each on 16 vCPUs (AMD EPYC, Intel Xeon).", "HSE06 single point in our DFT code, 4 runs (164 atoms): 503 to 930 s each on 16 vCPUs (AMD EPYC, Intel Xeon)."]}